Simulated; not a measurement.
{"formula": "ScMg14Zn", "space_group": "P4/mmm", "property": "orbital make-up of the electronic states", "method": {"name": "r²SCAN, with Löwdin's projections of the states", "program": "our DFT code", "known_error": "In our tests on 61 crystals, our DFT code and VASP agreed within 0.05 eV on a centre and 1 point on a share nine times in ten, but another choice of orbitals often changes a share by 10 to 60% of itself, and typically moves a centre by 0.1 eV, or by 0.3 for an early metal's d and 0.7 for a metal's p."}, "notes": ["Our DFT code projects the states on free atoms' orbitals, made orthogonal by Löwdin's method, and our own script averages over energy, so counts and shares are approximate.", "A shell's centre is the mean energy of the middle 80% of its filled states, over all its element's atoms, and its marks are the means around their 10% and 90% points. Its count includes its share of the bonds, so a formally empty shell has one too.", "In our tests against measurement (in arXiv:1505.05245 and arXiv:2007.11150), r²SCAN put the d states of Zn and Cd 1.6 to 3.2 eV too high.", "Energies are from the Fermi level, and states are counted down to −17 eV. A shell may have gaps between its marks, so its centre is a mean and needn't be a level. Weight in a distant band can pull a mark far out, and the centre too.", "Densities of states are of both spins, and are converged to about 5%, except beside narrow peaks and in dips. Those at the Fermi level are averaged over about 0.1 eV, so beside a steep edge they take in its tail.", "The d shell of Sc is wide enough to take in part of the neighbours' states, so its weight in the filled states and at the Fermi level can be too high."], "caution": "Some of these results are doubtful; see the notes after them.", "structure": {"cell": {"a": 7.136, "c": 6.898}, "sites": [["Sc", "1a", 0, 0, 0], ["Mg", "1b", 0, 0, 0.5], ["Mg", "1d", 0.5, 0.5, 0.5], ["Mg", "2e", 0, 0.5, 0.5], ["Mg", "2f", 0, 0.5, 0], ["Mg", "8r", 0.2592, 0.2592, 0.2409], ["Zn", "1c", 0.5, 0.5, 0]], "relaxed_in": "r²SCAN", "starting_structure": "a calculated one from the Alexandria database"}, "values": {"filled_shells": {"Sc 3d": {"electrons_per_atom": 2.3, "centre_eV": -1.05, "lower_mark_eV": -2.8, "upper_mark_eV": -0.2}, "Zn 3d": {"electrons_per_atom": 10.0, "centre_eV": -7.52, "lower_mark_eV": -7.6, "upper_mark_eV": -7.5}}, "states_at_the_fermi_level_per_eV_per_atom": 0.41, "mean_states_per_eV_per_atom_in_ranges_from_the_fermi_level": {"−1.5 to 0 eV": 0.4, "−0.3 to 0 eV": 0.36, "0 to 0.3 eV": 0.5, "0 to 1.5 eV": 0.54}, "shares_at_the_fermi_level_percent": {"Sc 3d": 20, "the rest": 80}, "states_at_the_fermi_level_per_eV_per_atom_of_its_element": {"Sc 3d": 1.29, "Zn 3d": 0.004}}, "ground_state": {"method": "r²SCAN", "program": "our DFT code", "energy_above_hull_meV_per_atom": 62, "magnetic_order": "none"}, "notes_on_the_results": {"notes": ["Within 1.5 eV of the Fermi level the density of states, per eV and atom and averaged over about 0.1 eV, is highest (0.66) at +0.95 eV. Within 1.5 eV of the Fermi level it is lowest (0.33) at −0.60 eV.", "The rest of the states lies in shells that aren't named, such as most elements' outer s, or in no orbital, as between the atoms. At the Fermi level it is so large that the named shells are a poor description. Most metals' empty p shells aren't projected on, so their neighbours' counts and shares take in part of that weight.", "The remaining notes are on the crystal's structure and ground state.", "The crystal's relaxation moved far from the starting structure."]}, "run_times": {"this_property": ["Our DFT code, r²SCAN single point with density of states (16 atoms, 5×5×5 k-mesh, 810-point k-mesh for the density of states): 26 s on 16 vCPUs (AMD EPYC)."]}}